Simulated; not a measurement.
{"formula": "Ca2Mg6Zn3", "space_group": "P-62m", "property": "optical response and colour of a metal", "method": {"name": "r²SCAN", "program": "dft", "known_error": "In our tests on 21 metals, its reflectance near 633 nm missed the measured one by 4 percentage points in the median, but by 19 to 28 in copper, TiN and AuAl₂, and in an earlier test by 38 in VN."}, "notes": ["The spectrum is that of independent particles, without local fields or spin–orbit coupling. The free electrons' damping isn't calculated, but taken as 0.1 eV. The transitions between bands are smeared by 0.1 eV, and their lifetimes, which would smooth peaks and dips, are left out.", "A reflectance is a flat surface's at normal incidence, and the colour is that of its mirror reflection in daylight. They and ε are means over polarisations. The film is free-standing and has that mean ε, and the sunlight is AM1.5G. The sphere is far smaller than the wavelength, and a value for a range is a mean over photon energy.", "The lowest plasmon is taken as the first energy at which ε₁ rises through zero with an ε₂ under 2, or under 5 if that zero is sharp. The strongest peak of energy loss can lie far higher. Over 8 eV ε₁ often grazes zero, so the plasmon can be many eV wide, and another zero could have counted. Its energy hasn't been tested against measurement."], "values": {"unscreened_plasma_energy_of_free_electrons_eV": 5.2, "least_unscreened_plasma_energy_over_polarisations_eV": 4.41, "polarisation_of_plasmon_and_onset": "along c", "lowest_plasmon_eV": 10.69, "interband_onset_eV": null, "reflectance_percent": {"450 nm": 67, "550 nm": 75, "633 nm": 85, "650 nm": 86}, "permittivity_at_633_nm": {"ε1": -17, "ε2": 6.3}, "interband_ε2": {"0.5 eV": 113, "0.75 eV": 53, "1 eV": 48, "1.25 eV": 25, "1.5 eV": 15, "2 eV": 5.6, "3 eV": 6.2, "5 eV": 2.3}, "plasmonic_quality_−ε1/ε2_at_633_nm": 2.6, "colour_CIELAB": {"L*": 90, "a*": 6, "b*": 8, "C*": 10}, "sunlight_absorbed_by_an_opaque_piece_percent": 19, "daylight_through_a_10_nm_film_percent": 43, "width_of_hyperbolic_range_eV": 0.0, "absorption_of_a_small_sphere_in_water_um2_per_um3": {"400 to 700 nm": 23, "700 to 1350 nm": 2.0}, "mean_interband_ε2_from_800_to_2500_nm": 45}, "structure": {"cell": {"a": 8.3, "c": 4.457}, "sites": [["Ca", "2c", "1/3", "2/3", 0], ["Mg", "3f", 0.21, 0, 0], ["Mg", "3g", 0.7137, 0, 0.5], ["Zn", "3g", 0.3897, 0, 0.5]], "relaxed_in": "r²SCAN", "starting_structure": "a calculated one from the Alexandria database"}, "ground_state": {"method": "r²SCAN", "program": "dft", "energy_above_hull_meV_per_atom": 107, "magnetic_order": "none"}, "notes_on_the_results": {"notes": ["The free electrons' plasma energy is 5.20 eV (4.4 across c and 6.5 along c). The plasmon is given for light polarised along c, where the crystal conducts best. With the transitions between bands, the lowest plasmon lies at 10.69 eV, where that polarisation's ε₁ rises through zero and ε₂, with the free electrons' part, is 0.21.", "Up to 8 eV, the mean ε₂ of the transitions between bands has a local peak of 7.9 at 2.6 eV. For light polarised along c, the ε₂ of the transitions between bands is already over 1 at 0.3 eV, the lowest energy that is looked at, so no onset is given. A clear window, in which it stays under 1 just above the plasmon, is looked for only where the plasmon lies under 5 eV.", "The absorption of a small sphere of it in water has no strong, clear peak between 0.5 and 5 eV, but rises to 227 μm² per μm³ by 5 eV. The sphere's plasmon needs ε₁ near −3.5 and a small ε₂."]}, "run_times": {"this_property": ["r²SCAN single point with independent-particle optics (11 atoms, 270 k-points, 145 bands, k·p interpolation between the k-points): 1.7 min on 4 vCPUs (Intel Xeon)."]}}